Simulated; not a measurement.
{"material": "amorphous SiO₂/largely crystalline HfO₂ with an oxide layer of 50% Ce and 50% Mg", "family": "dipole layers between amorphous silica and largely crystalline hafnia", "design": {"dopant": "Ce", "codopant": "Mg", "share": 50}, "added_cations_1e14_per_cm2": {"Ce": 3.63, "Mg": 3.63}, "method": "Learned potentials made this structure. NEP89 quenched the two films, and PET-MAD relaxed them, and then, with every mass set to 25 u, melted the middle of the stack at 5000 K, held it at 3200 K for 4.5 ps, cooled it to 1400 K in 9 ps and then to 100 K, and relaxed it. r²SCAN at 500 eV (PAW, Γ point, dipole correction) then relaxed it for up to 12 steps, towards 0.12 eV/Å. Atoms tagged 0 stayed where the potentials put them, and those tagged 2 moved as one body. The undoped stacks' and crystalline oxides' values were calculated beforehand in the DFT code, with the same PAW files. A threshold shift is the vacuum step of a blank, which is the same stack with a layer of HfO₂, less this stack's.", "check_against_measurements": "This method missed its check: for six elements, differences between mean shifts were 0.32 V off, where 0.25 was allowed and predicting no change gives 0.44. That supports a large change's direction, and not its size. The other quantities are unchecked. No measured shift was compared for Ce.", "limits": "There is no silicon channel, gate metal or fixed charge, and the layer was put at the interface by hand. The potentials have no explicit long-range electrostatics. PET-MAD's energies favour large dipoles more than r²SCAN's do, so it probably exaggerates differences between layers. The slab's free faces can set its gap. The melt's height is fixed by an assumed volume for each oxide, which the added thickness mostly repeats.", "note": "This is one small glass. Its step scatters from glass to glass by 0.6 to 1.2 V, depending on the layer, so only the mean of many is a prediction. A state's shares are as the DFT code divides it among the atoms, and another division would give other shares.", "zero_of_the_shifts": "The blank only adds HfO₂ to HfO₂, which should shift nothing, yet its vacuum step lies 0.26 ± 0.05 V from that of the stack with no layer, for an unknown cause. So the zero of these shifts is unsure by about that much, and those from the blank were mostly more negative than the measured ones.", "threshold_shift_of_all_cells_V": {"mean": -0.422, "standard_error": 0.064, "cells": 125, "mean_from_the_stack_with_no_layer": -0.147}, "r2SCAN": {"vacuum_step_hafnia_less_silica_eV": -1.264, "slab_gap_eV": 1.333, "highest_filled_state_shares": {"O": 0.95, "Si": 0.0, "Hf": 0.04, "Mg": 0.0, "Ce": 0.0}, "lowest_empty_state_shares": {"O": 0.03, "Si": 0.0, "Hf": 0.0, "Mg": 0.0, "Ce": 0.97}, "threshold_shift_V": 0.173, "largest_force_left_eV_per_angstrom": 0.101, "dopants": {"Ce": {"effective_coordination_number": 4.31, "oxygen_bond_angstrom": 2.195, "share_of_its_oxygens_on_Si": 0.62, "share_of_its_oxygens_on_Hf": 0.25}, "Mg": {"effective_coordination_number": 3.87, "oxygen_bond_angstrom": 1.974, "share_of_its_oxygens_on_Si": 0.73, "share_of_its_oxygens_on_Hf": 0.27}}, "Si_O_Si_bridges": 37, "oxygens_on_one_Si": 22, "O_O_bonds": 0}, "structure_from_the_learned_potentials": {"cell_angstrom": [10.5, 10.5, 29.0], "elements": "O O O Si O O Si Si O O O O O O Si O O Si Si O O O Si O O Si Si Si Si O O O Si Si O O O O O O O O O Si O Si O O O O O O Si Si Si O Si O Si O Si O O Si O Si Si O O O O O O O Hf Hf O O O Hf O O O Hf O Hf Hf O O O O Hf O Hf O O Hf O Hf O Hf O O Hf O Hf O O O O O O Hf O O O O Hf Hf Hf O O O O O Hf O Hf O O O Hf Hf Hf O O Hf O Hf O O O O O Mg O O O O Ce O Mg O Ce Ce O Ce O O Mg O O Mg O", "tags": "01010100010011000111100111110000001010000111001100110011100000001111001121211112211112222111111121111222212212222111221122211112121121122122112111111111111111111111", "positions_angstrom": [[1.491, 1.993, 8.87], [2.552, 4.109, 10.353], [9.067, 2.102, 5.364], [5.945, 9.501, 10.957], [9.126, 8.83, 7.522], [1.128, 2.02, 14.413], [10.117, 4.784, 8.246], [3.852, 3.66, 6.533], [1.049, 8.034, 7.589], [4.821, 8.773, 10.098], [8.272, 7.332, 5.522], [5.706, 0.946, 8.091], [5.859, 2.934, 11.522], [0.326, 10.155, 9.025], [5.2, 6.271, 7.148], [8.322, 10.027, 5.327], [3.523, 3.583, 8.093], [0.76, 0.93, 9.914], [0.733, 0.992, 15.601], [8.432, 3.478, 11.554], [0.597, 3.585, 12.073], [2.605, 4.09, 5.621], [10.39, 8.672, 8.524], [6.585, 5.614, 13.216], [1.865, 10.381, 15.94], [9.947, 3.344, 10.986], [9.859, 8.068, 11.568], [7.09, 3.496, 10.57], [1.323, 4.971, 5.996], [8.034, 4.657, 5.718], [4.728, 7.453, 6.142], [4.507, 6.543, 8.595], [7.152, 0.854, 8.842], [3.943, 8.838, 6.438], [2.644, 7.281, 10.162], [4.949, 4.838, 6.444], [10.192, 4.593, 9.861], [9.481, 3.463, 7.542], [6.614, 1.457, 5.646], [8.233, 0.871, 7.623], [0.058, 4.29, 5.256], [7.119, 10.154, 9.945], [0.51, 1.576, 17.168], [3.82, 7.866, 9.244], [1.112, 4.947, 7.624], [1.286, 8.006, 5.976], [1.608, 0.688, 11.225], [3.896, 1.89, 10.094], [4.82, 10.1, 6.011], [6.773, 6.34, 7.409], [6.842, 4.975, 10.117], [10.024, 7.863, 9.9], [9.26, 3.594, 5.925], [5.319, 1.043, 6.501], [2.825, 2.86, 9.336], [6.428, 8.303, 11.916], [4.641, 1.785, 11.518], [9.29, 6.03, 7.607], [9.034, 8.709, 5.897], [0.013, 8.662, 5.248], [8.076, 6.075, 6.525], [2.578, 8.879, 5.588], [1.52, 6.485, 5.499], [8.101, 0.973, 6.0], [9.622, 9.604, 12.033], [4.644, 2.492, 16.748], [0.36, 6.297, 15.898], [9.935, 1.83, 10.386], [3.565, 8.89, 8.017], [4.25, 2.17, 6.105], [5.346, 0.328, 11.707], [0.722, 7.351, 12.158], [6.841, 5.482, 23.046], [0.665, 4.938, 15.162], [4.129, 5.719, 23.146], [4.675, 9.06, 19.516], [0.019, 6.042, 17.567], [6.138, 0.064, 19.584], [8.488, 3.912, 19.346], [4.246, 1.817, 23.185], [8.153, 0.368, 23.188], [8.773, 0.056, 18.442], [0.451, 3.378, 18.988], [9.575, 9.074, 19.501], [3.664, 4.913, 14.563], [6.91, 7.41, 22.359], [1.347, 3.675, 21.576], [5.207, 7.432, 23.578], [10.427, 3.6, 23.165], [8.206, 7.652, 18.865], [0.29, 8.798, 17.75], [2.262, 3.081, 18.33], [5.457, 9.076, 17.671], [1.628, 7.139, 18.372], [8.282, 1.474, 20.778], [5.253, 1.025, 16.706], [9.503, 9.19, 22.981], [0.163, 7.304, 19.881], [4.218, 5.391, 19.343], [7.826, 5.602, 17.512], [1.751, 10.339, 17.943], [7.969, 8.168, 23.752], [8.256, 6.292, 21.214], [9.119, 5.219, 22.739], [5.636, 2.066, 21.752], [9.357, 2.077, 19.042], [2.66, 2.226, 22.103], [4.839, 5.506, 21.331], [2.742, 1.269, 18.902], [2.275, 5.132, 22.582], [2.924, 0.108, 23.345], [8.428, 9.123, 21.27], [6.331, 3.988, 21.597], [2.781, 5.401, 17.775], [3.325, 9.667, 21.011], [5.228, 5.653, 17.446], [10.202, 6.879, 23.225], [4.118, 9.046, 22.815], [6.569, 7.347, 17.52], [6.824, 0.107, 17.608], [4.576, 3.767, 23.66], [5.437, 0.127, 23.305], [7.964, 3.406, 22.644], [3.089, 2.748, 16.339], [2.65, 6.698, 20.11], [6.787, 3.949, 17.904], [6.121, 4.456, 19.711], [9.33, 1.911, 22.522], [3.805, 2.303, 12.798], [0.151, 0.462, 23.132], [7.527, 9.699, 13.945], [3.83, 6.189, 16.001], [6.773, 0.226, 21.679], [9.169, 5.846, 19.214], [7.671, 2.139, 17.731], [2.822, 7.46, 23.041], [1.632, 0.33, 21.612], [9.852, 0.23, 15.143], [1.239, 6.937, 21.834], [5.744, 8.881, 21.412], [0.271, 1.964, 21.076], [10.475, 5.183, 21.136], [0.781, 8.906, 21.948], [2.931, 8.754, 18.352], [9.581, 9.036, 16.181], [8.683, 7.097, 12.112], [5.576, 7.206, 15.529], [0.659, 10.357, 19.778], [1.89, 7.074, 16.13], [5.836, 3.761, 13.79], [2.827, 3.973, 20.06], [1.836, 1.982, 12.582], [7.317, 2.315, 9.512], [7.358, 7.69, 14.082], [1.695, 5.752, 11.307], [5.378, 7.209, 19.346], [8.711, 0.734, 13.208], [7.64, 8.922, 16.541], [4.678, 3.2, 18.223], [7.026, 6.426, 11.339], [7.355, 2.188, 13.832], [9.704, 7.278, 15.301], [2.057, 3.692, 14.948], [5.78, 3.443, 15.981]]}, "structure_after_r2SCAN": {"cell_angstrom": [10.5, 10.5, 29.0], "elements": "O O O Si O O Si Si O O O O O O Si O O Si Si O O O Si O O Si Si Si Si O O O Si Si O O O O O O O O O Si O Si O O O O O O Si Si Si O Si O Si O Si O O Si O Si Si O O O O O O O Hf Hf O O O Hf O O O Hf O Hf Hf O O O O Hf O Hf O O Hf O Hf O Hf O O Hf O Hf O O O O O O Hf O O O O Hf Hf Hf O O O O O Hf O Hf O O O Hf Hf Hf O O Hf O Hf O O O O O Mg O O O O Ce O Mg O Ce Ce O Ce O O Mg O O Mg O", "tags": "01010100010011000111100111110000001010000111001100110011100000001111001121211112211112222111111121111222212212222111221122211112121121122122112111111111111111111111", "positions_angstrom": [[1.491, 1.993, 8.87], [2.549, 4.108, 10.368], [9.067, 2.102, 5.364], [5.948, 9.508, 10.945], [9.126, 8.83, 7.522], [1.091, 2.058, 14.363], [10.117, 4.784, 8.246], [3.852, 3.66, 6.533], [1.049, 8.034, 7.589], [4.79, 8.756, 10.142], [8.272, 7.332, 5.522], [5.706, 0.946, 8.091], [5.824, 2.986, 11.489], [0.306, 10.158, 9.022], [5.2, 6.271, 7.148], [8.322, 10.027, 5.327], [3.523, 3.583, 8.093], [0.745, 0.934, 9.904], [0.716, 1.005, 15.533], [8.414, 3.486, 11.544], [0.574, 3.595, 12.05], [2.605, 4.09, 5.621], [10.39, 8.672, 8.524], [6.579, 5.658, 13.155], [1.857, 10.401, 15.837], [9.924, 3.338, 10.979], [9.872, 8.089, 11.568], [7.08, 3.515, 10.552], [1.323, 4.971, 5.996], [8.034, 4.657, 5.718], [4.728, 7.453, 6.142], [4.507, 6.543, 8.595], [7.152, 0.854, 8.842], [3.943, 8.838, 6.438], [2.598, 7.292, 10.099], [4.949, 4.838, 6.444], [10.168, 4.597, 9.858], [9.481, 3.463, 7.542], [6.614, 1.457, 5.646], [8.233, 0.871, 7.623], [0.058, 4.29, 5.256], [7.112, 10.126, 9.911], [0.49, 1.567, 17.092], [3.819, 7.869, 9.236], [1.112, 4.947, 7.624], [1.286, 8.006, 5.976], [1.57, 0.682, 11.223], [3.88, 1.888, 10.088], [4.82, 10.1, 6.011], [6.773, 6.34, 7.409], [6.857, 4.993, 10.086], [10.066, 7.834, 9.901], [9.26, 3.594, 5.925], [5.319, 1.043, 6.501], [2.817, 2.869, 9.336], [6.464, 8.321, 11.9], [4.641, 1.805, 11.502], [9.29, 6.03, 7.607], [9.034, 8.709, 5.897], [0.013, 8.662, 5.248], [8.076, 6.075, 6.525], [2.578, 8.879, 5.588], [1.52, 6.485, 5.499], [8.101, 0.973, 6.0], [9.584, 9.616, 11.994], [4.682, 2.477, 16.647], [0.395, 6.315, 15.797], [9.915, 1.838, 10.357], [3.565, 8.89, 8.017], [4.25, 2.17, 6.105], [5.368, 0.358, 11.672], [0.753, 7.402, 12.165], [6.881, 5.486, 22.94], [0.669, 4.958, 15.042], [4.169, 5.723, 23.039], [4.718, 9.066, 19.415], [0.064, 6.055, 17.456], [6.167, 0.077, 19.464], [8.551, 3.887, 19.229], [4.285, 1.821, 23.079], [8.193, 0.372, 23.081], [8.807, 0.007, 18.296], [0.524, 3.378, 18.905], [9.614, 9.068, 19.414], [3.722, 4.916, 14.523], [6.95, 7.414, 22.253], [1.387, 3.679, 21.47], [5.247, 7.436, 23.472], [10.467, 3.604, 23.059], [8.265, 7.652, 18.742], [0.346, 8.792, 17.665], [2.339, 3.1, 18.257], [5.518, 9.06, 17.567], [1.675, 7.146, 18.281], [8.335, 1.452, 20.664], [5.297, 1.014, 16.573], [9.543, 9.194, 22.874], [0.204, 7.301, 19.779], [4.275, 5.406, 19.253], [7.868, 5.583, 17.415], [1.786, 10.341, 17.847], [8.009, 8.172, 23.646], [8.296, 6.296, 21.108], [9.159, 5.223, 22.633], [5.676, 2.07, 21.646], [9.434, 2.047, 18.938], [2.699, 2.23, 21.997], [4.879, 5.51, 21.224], [2.79, 1.268, 18.792], [2.315, 5.136, 22.476], [2.964, 0.113, 23.238], [8.468, 9.127, 21.164], [6.371, 3.992, 21.491], [2.829, 5.406, 17.672], [3.358, 9.671, 20.898], [5.268, 5.662, 17.343], [10.242, 6.883, 23.119], [4.158, 9.05, 22.709], [6.621, 7.322, 17.456], [6.861, 0.097, 17.496], [4.616, 3.771, 23.554], [5.477, 0.131, 23.199], [8.004, 3.41, 22.538], [3.126, 2.752, 16.244], [2.7, 6.714, 20.005], [6.85, 3.917, 17.815], [6.173, 4.45, 19.603], [9.37, 1.915, 22.416], [3.797, 2.308, 12.781], [0.191, 0.466, 23.026], [7.464, 9.828, 13.868], [3.866, 6.224, 15.924], [6.813, 0.23, 21.573], [9.22, 5.83, 19.12], [7.728, 2.11, 17.63], [2.862, 7.464, 22.935], [1.672, 0.334, 21.506], [9.832, 0.24, 15.077], [1.279, 6.941, 21.727], [5.784, 8.885, 21.306], [0.308, 1.973, 20.973], [10.511, 5.182, 21.019], [0.821, 8.91, 21.842], [2.976, 8.76, 18.234], [9.62, 9.038, 16.139], [8.72, 7.089, 12.103], [5.636, 7.2, 15.414], [0.668, 10.395, 19.66], [1.926, 7.078, 16.02], [5.805, 3.824, 13.74], [2.902, 3.983, 19.962], [1.836, 1.978, 12.559], [7.308, 2.302, 9.533], [7.376, 7.768, 14.071], [1.547, 5.794, 11.148], [5.439, 7.216, 19.256], [8.691, 0.798, 13.193], [7.666, 8.86, 16.364], [4.741, 3.174, 18.12], [7.06, 6.439, 11.319], [7.303, 2.254, 13.758], [9.748, 7.309, 15.2], [2.074, 3.719, 14.88], [5.818, 3.443, 15.893]]}, "run_times": ["melt and quench of 2 cells with the learned potential PET-MAD, 64 runs (164 atoms): 2,116 to 5,305 s each on 4 vCPUs (AMD EPYC, Intel Xeon).", "r²SCAN relaxation, 128 runs (164 atoms): 418 to 20,547 s each on 16 vCPUs (AMD EPYC, Intel Xeon).", "HSE06 single point, 4 runs (164 atoms): 503 to 865 s each on 16 vCPUs (AMD EPYC, Intel Xeon)."]}